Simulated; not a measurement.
{"formula": "PtI3", "space_group": "C2/c", "property": "point defect", "of": {"defect": "I vacancy", "site": ["I", "8f", 0.1314, 0.4348, 0.1382]}, "method": {"name": "DD-RSH-CAM supercell at one k-point, with the atoms held where r²SCAN+rVV10 left them after a search in PBEsol, and corrected for its size", "program": "VASP 6.6.1, with our DFT code for the band gap and the permittivities, and pydefect 0.10.1 for the correction", "known_error": "Seven anion vacancies' levels were 0.2 eV from measured ones on average."}, "caution": "Some of these results are doubtful; see the notes after them.", "values": {"host_band_gap_eV": 0.97, "stable_charges": [0, -1], "transition_levels": [{"charges": "0/-1", "above_valence_band_eV": 0.62, "below_conduction_band_eV": 0.35}]}, "structure": {"cell": {"a": 6.737, "b": 12.034, "c": 13.333, "beta": 100.94}, "sites": [["Pt", "4c", 0.25, 0.25, 0], ["Pt", "4e", 0, 0.595, 0.25], ["I", "8f", 0.1075, 0.246, 0.6208], ["I", "8f", 0.1314, 0.4348, 0.1382], ["I", "8f", 0.1443, 0.0992, 0.1229]], "relaxed_in": "r²SCAN+rVV10", "starting_structure": "a calculated one from the Materials Project"}, "ground_state": {"method": "r²SCAN+rVV10", "program": "our DFT code", "energy_above_hull_meV_per_atom": 0, "magnetic_order": "none"}, "notes_on_the_results": {"notes": ["Those differ slightly, which adds to the error of any difference between the runs, and can by itself fail a check.", "Charges from +3 to −1 were calculated, in a supercell of 48 atoms whose images lie 11.8 Å apart. There, at one mean-value k-point, away from Γ, VASP relaxed 16 defect structures with PBEsol, and then, with r²SCAN+rVV10, the best at each charge that the defect held. A relaxation stops, often at its first step in the second functional, once it is predicted to gain under 4 meV more in the first or 8 meV in the second, and that gain is counted. One that runs out of steps may have up to 50 meV left. The size correction (after Kumagai and Oba) uses a static permittivity of 10 to 24 by axis, from our DFT code's perturbation theory with r²SCAN. That functional gives this crystal a direct gap of only 0.47 eV, so the permittivity is a rough one, from a coarse k-mesh that avoids the points of high symmetry. Of three sites it is on the one that is lowest at a charge of +1, by 0.62 and 1.03 eV in PBEsol. Its other charges were started only there, and on another site its levels may differ.", "VASP then ran DD-RSH-CAM on three of the defect's structures and on the perfect cell, with the atoms held. Those are the states that were stable in r²SCAN or might become so, and the hybrid hasn't tested any other charge. The valence-band top is the perfect cell's highest level, moved by r²SCAN's step from its k-point to the true top, and the gap of 1.0 eV is DD-RSH-CAM's by our DFT code. These values leave out spin–orbit coupling, which narrows the ground state's gap by 0.05 eV. DD-RSH-CAM's share of exact exchange falls from 100% at short range to 7% at long range, which is the inverse of the crystal's electronic permittivity, and is half way between at 0.4 Å. Where a band edge is made of d levels whose shell isn't full, DD-RSH-CAM's gap can be far too wide: by 1 to 3 eV in the monoxides from MnO to NiO (Liu et al., 2020, J. Phys.: Condens. Matter 32, 015502). In our tests it is 0.7 eV too wide in TiO₂, whose shell is empty, and in LiCoO₂, whose cobalt has no moment, it is 6.5 eV where HSE06 gives 4.2.", "As the Fermi level rises through the gap, the defect's charge goes from 0 to −1. (0/−1) lies 0.62 eV above the valence-band top and 0.35 eV below the conduction-band bottom. No positive state was found to be stable in the gap (though the crossing (+1/0) lies only 0.10 eV inside the valence band).", "Counting from the valence-band top, the study from r²SCAN+rVV10's energies, in HSE06's gap of 1.0 eV, has (+1/0) at 0.20 eV; (0/−1) at 0.81 eV. That puts (+1/0) 0.81 eV and (0/−1) 0.20 eV below HSE06's conduction-band bottom.", "At a charge of 0, with one unpaired electron and 82% of the atoms' spin on one Pt and one I, its 2 nearest Pt (at first 2.69 to 3.09 Å away) move about 0.1 Å outwards. At a charge of −1, its 2 nearest Pt (at first 2.69 to 3.09 Å away) move by up to 0.2 Å inwards.", "The remaining notes are on the crystal's structure and ground state.", "The ground state's band edges weren't searched for again with spin–orbit coupling, so its gap with that may be too wide.", "In r²SCAN+rVV10, a gap as narrow as this crystal's is often half the real one, or less."]}, "run_times": {"this_property": ["Our DFT code, r²SCAN DFPT permittivity and Born charges with their ground state (16 atoms, 80 k-points, 256-point k-mesh for the density and further k-points of its own for the field's response): 11 min on 16 vCPUs (Intel Xeon).", "Our DFT code, RPA@r²SCAN dielectric matrix at one q-point with its ground state (16 atoms, 3 k-points, 2,214 empty bands, 100 eV screening cutoff): 6.6 min on 16 vCPUs (Intel Xeon).", "Our DFT code, DD-RSH-CAM single point, 2 runs (16 atoms, 30 k-points): 3.1 to 3.5 min each on 32 vCPUs (Intel Xeon).", "Our DFT code, DD-RSH-CAM's screened stand-in single point with band energies (16 atoms, 30 k-points, bands at 8 k-points): 7.1 min on 32 vCPUs (Intel Xeon).", "Our DFT code, r²SCAN single point (16 atoms, 24 k-points): 19 s on 4 vCPUs (AMD EPYC).", "Our DFT code, r²SCAN single point (16 atoms, 80 k-points): 18 s on 16 vCPUs (AMD EPYC).", "Our DFT code, r²SCAN single point with band energies, 2 runs (16 atoms, 50 k-points): 17 s (bands at 30 k-points) and 24 s (bands at 75 k-points) on 16 vCPUs (AMD EPYC).", "Our DFT code, r²SCAN single point with band energies (16 atoms, 45 k-points, bands at 4 k-points): 29 s on 4 vCPUs (Intel Xeon).", "Our DFT code, HSE06 single point with band energies (16 atoms, 30 k-points, bands at 10 k-points): 8.9 min on 32 vCPUs (Intel Xeon).", "Our DFT code, r²SCAN DFPT permittivity and Born charges with their ground state (16 atoms, 24 k-points): 7.6 min on 16 vCPUs (AMD EPYC).", "Our DFT code, r²SCAN DFPT Γ-point phonons with their ground state (16 atoms, 24 k-points): 2.6 min on 16 vCPUs (Intel Xeon).", "pydefect, finite-size charge corrections, 17 runs: 1 to 4 s each on 4 vCPUs, summing to 42 s.", "Its runs, timed or not, include those on the perfect crystal, and the semilocal search for the defect's structures."]}}